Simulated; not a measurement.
{"formula": "Ti2CrCoPt2Al2", "space_group": "P-4m2", "property": "magnetic ground state among collinear orders", "method": {"name": "r²SCAN", "program": "dft", "known_error": "On metals of V to Ni other than oxides and halides in our tests, it told rightly whether a magnet has a net moment or is an antiferromagnet in 82 of 96, made strong magnets' net moments 14% too large on average, and gave moments to 13 of 22 that have no magnetic order. Its competing phases and elements may have used any of our builds. Put on one zero, their energies agreed within 0.13 meV per atom in nine of ten, but about one magnetic run in fifty ended in another state."}, "notes": ["The moments are spins alone, and a site's is that within a sphere whose radius is about 0.4 of its atom's shortest bond.", "A label such as Pt2 counts that element's sites, in the structure's order.", "The values with spin–orbit coupling rest on a further run, with no atom moved and the spins started along c. All the others leave it out.", "The polarisation is averaged over about 0.1 eV.", "r²SCAN puts the magnetic metals Cr, Fe and Co too low in energy beside many of their compounds, so one that has been made can seem unstable, most of all where that element is among its competing phases.", "r²SCAN can give a metal moments that are too large, or that the real one lacks, and can choose the wrong order."], "caution": "Some of these results are doubtful; see the notes after them.", "structure": {"cell": {"a": 4.276, "c": 6.102}, "sites": [["Ti", "2g", 0, 0.5, 0.2477], ["Cr", "1a", 0, 0, 0], ["Co", "1c", 0.5, 0.5, 0.5], ["Pt", "1b", 0.5, 0.5, 0], ["Pt", "1d", 0, 0, 0.5], ["Al", "2g", 0, 0.5, 0.7475]], "relaxed_in": "r²SCAN", "starting_structure": "a calculated one from the Open Quantum Materials Database"}, "values": {"magnetic_order": "ferrimagnetic", "kind_of_order_is_decided_in_this_method": true, "net_moment_μB_per_formula_unit": 1.0, "magnetisation_T": 0.1, "site_moments_μB": {"Ti": 0.17, "Cr": -0.97, "Co": 1.59, "Pt2": 0.11}, "spin_polarisation_at_fermi_level_percent": 99, "whole_band_gap_of_the_insulating_spin_eV": 0.45, "with_spin_orbit": {"sizes_of_spin_moments_μB": {"Ti": 0.17, "Cr": 0.96, "Co": 1.59}, "net_spin_moment_μB_per_formula_unit": 0.99}, "without_it_on_the_same_k_points": {"sizes_of_spin_moments_μB": {"Ti": 0.17, "Cr": 0.96, "Co": 1.59}, "net_spin_moment_μB_per_formula_unit": 1.0}, "list_of_orders": [{"order": "the ground state's order (spins opposed in none of the Cr–Cr pairs at 4.28 Å, none of the Co–Co pairs at 4.28 Å, all of the Co–Cr pairs at 4.30 Å and none of the Cr–Cr pairs at 6.10 Å)", "energy_meV_per_magnetic_atom": 0}, {"order": "spins opposed in all of the Cr–Cr pairs at 4.28 Å, all of the Co–Co pairs at 4.28 Å, half of the Co–Cr pairs at 4.30 Å and none of the Cr–Cr pairs at 6.10 Å (0.5 μB on Cr)", "energy_meV_per_magnetic_atom": 42}, {"order": "spins opposed in none of the Cr–Cr pairs at 4.28 Å, all of the Co–Co pairs at 4.28 Å, half of the Co–Cr pairs at 4.30 Å and all of the Cr–Cr pairs at 6.10 Å", "energy_meV_per_magnetic_atom": 46}]}, "ground_state": {"method": "r²SCAN", "program": "dft", "energy_above_hull_meV_per_atom": 33}, "notes_on_the_results": {"notes": ["By their coarse meshes of k-points, the list's energies can be several meV off.", "Spins are parallel out to 4.28 Å, and opposed in all of the Co–Cr pairs at 4.30 Å and in none of the Co–Co pairs at 6.05 Å.", "This is the lowest state found from 14 collinear starts. The list's distances and energies, per Cr or Co atom, are from rougher runs with fewer k-points, on the structure relaxed from parallel spins. With the two compared states relaxed and with the full k-points, this state lies 181 meV per Cr or Co atom below parallel spins. The list leaves out further states, from +47 up.", "It is a half-metal, with its gap in the minority spin."]}}